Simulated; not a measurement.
{"title": "Sn dissolved in TiSi", "series": ["Guests in TiSi, between the sites", "Guests in TiSi, on the Si site", "Guests in TiSi, on the Ti site", "Sn in silicides, between the sites", "Sn in silicides, on a metal's site", "Sn in silicides, on a non-metal's site"], "method": "Plane-wave PAW DFT in our DFT code, in a neutral periodic cell of the ideal crystal, of fixed size, at 0 K, with no zero-point energy or spin–orbit coupling. The learned potential PET-MAD-S 1.6 proposed starting structures, and gives none of the values. r²SCAN relaxed them with quicker settings: a 2×2×2 k-mesh, a smearing of 0.2 eV, coarser grids, larger cores for a host's late metals, and plane waves that fade out around 390 eV. r²SCAN's energies are single points at those structures, on a 6×6×5 mesh (interpolated from a coarser one) with that cutoff at 390 eV and a search for lower electronic and magnetic states, and are extrapolated from a smearing of 0.1 eV to none. PBEsol, RPBE and optB86b-vdW gave single points on the coarse mesh, with spin only where r²SCAN has moments and with those structures stretched to each one's own lattice, and take r²SCAN's correction for the mesh.", "definitions": "A solution energy is that of putting one guest atom in the crystal, and is positive where that costs energy. The guest comes from white (β) Sn. A removed host atom goes to a reservoir at either of two limits. Each is where the host meets that pure element (hexagonal close-packed Ti; diamond-cubic Si) or, if that comes first, where the other element's vacancies cost nothing. Each method has its own limits, which are named as in r²SCAN. These are outer bounds, which ignore antisites, the host's other compounds and any that the guest would form. A relaxation volume is by how much the defect would swell the crystal at a fixed shape (which the bulk modulus also assumes), from the cell's pressure. The strain energy is roughly what that swelling would take off the solution energy, and hasn't been taken off. A route's highest saddle includes the making of any vacancy, and so is its activation energy in equilibrium, along its easiest direction. Routes and sites that aren't listed aren't compared, and may be lower.", "known_errors": "These solution energies haven't been checked against measurements. Interstitials' barriers in compounds haven't been checked against measurements. In compounds, activation energies were on average 51% off the measured ones, and 9 of 10 were too high. That misses our mark for the values. In tests, a final mesh 1.6 times as dense moved 9 solution energies by 0.03 eV on average (0.9% of their size, and 0.06 eV at most). Cells of twice the size moved 15 solution energies by 0.05 eV on average (1.4% of their size, and 0.19 eV at most). VASP in our DFT code's place moved 9 solution energies by 0.01 eV on average (0.3% of their size, and 0.03 eV at most).", "host": {"name": "TiSi", "structure": "FeB type", "space_group": "Pnma (62)", "r²SCAN lattice constants, Å": [6.507, 3.631, 4.99], "r²SCAN bulk modulus, GPa": 155, "supercell": "96 sites, at least 11.91 Å from their images", "formation energy, eV per atom": {"r²SCAN": -0.81, "PBEsol": -0.85, "RPBE": -0.74, "optB86b-vdW": -0.77}, "r²SCAN mean Bader charges, e": {"Ti": 1.26, "Si": -1.26}, "r²SCAN chemical potentials, in eV from the pure elements'": {"Ti-rich": {"Ti": 0.0, "Si": -1.61}, "Si-rich": {"Ti": -1.61, "Si": 0.0}}}, "sites": {"on the Ti site": {"solution energy, eV": {"against pure Ti": {"r²SCAN": 4.91, "PBEsol": 4.61, "RPBE": 4.54, "optB86b-vdW": 4.65}, "Ti-rich": {"r²SCAN": 4.91, "PBEsol": 4.61, "RPBE": 4.54, "optB86b-vdW": 4.65}, "Si-rich": {"r²SCAN": 3.3, "PBEsol": 2.9, "RPBE": 3.06, "optB86b-vdW": 3.1}}, "agreement": "r²SCAN, PBEsol, RPBE and optB86b-vdW put its value against pure Ti from 4.54 to 4.91 eV, a spread of 8% of r²SCAN's value.", "in r²SCAN": {"guest's nearest atoms' distances, Å": {"Si": [2.57, 2.68, 2.68, 2.75, 2.76, 2.9, 2.91], "Ti": [3.03, 3.03, 3.14, 3.14]}, "guest's Bader charge, e": 0.34, "guest's Bader volume, Å³": 18.4, "guest's moment, μB": 0.0, "relaxation volume, Å³": 9.0, "those distances in the perfect crystal, Å": {"Si": [2.56, 2.57, 2.57, 2.57, 2.57, 2.72, 2.76], "Ti": [3.19, 3.19, 3.23, 3.23, 3.23, 3.23]}, "guest's distance from the site, Å": 0.21, "largest move of a host atom, Å": 0.21, "strain energy of the fixed cell, eV": 0.03, "atoms around the guest (x y z from it, Å)": "Si -0.80 0.00 -2.45; Si -1.37 -1.87 1.35; Si -1.37 1.88 1.35; Si 2.03 -1.84 0.23; Si 2.03 1.85 0.23; Si 2.62 0.01 -1.24; Si -0.79 0.01 2.80; Ti -2.16 -1.80 -1.13; Ti -2.16 1.81 -1.13; Ti 1.10 -1.79 -2.33; Ti 1.10 1.80 -2.33; Ti 1.07 -1.81 2.63; Ti 1.07 1.82 2.63; Ti -3.16 0.01 1.39"}}, "on the Si site": {"solution energy, eV": {"against pure Si": {"r²SCAN": 1.93, "PBEsol": 2.0, "RPBE": 1.95, "optB86b-vdW": 1.91}, "Ti-rich": {"r²SCAN": 0.32, "PBEsol": 0.29, "RPBE": 0.47, "optB86b-vdW": 0.36}, "Si-rich": {"r²SCAN": 1.93, "PBEsol": 2.0, "RPBE": 1.95, "optB86b-vdW": 1.91}}, "agreement": "r²SCAN, PBEsol, RPBE and optB86b-vdW put its value against pure Si from 1.91 to 2.00 eV, a spread of 5% of r²SCAN's value.", "in r²SCAN": {"guest's nearest atoms' distances, Å": {"Si": [2.56, 2.56], "Ti": [2.63, 2.68, 2.68, 2.68, 2.68, 2.85, 2.89]}, "guest's Bader charge, e": -0.95, "guest's Bader volume, Å³": 22.3, "guest's moment, μB": 0.0, "relaxation volume, Å³": 10.9, "those distances in the perfect crystal, Å": {"Si": [2.39, 2.39], "Ti": [2.56, 2.57, 2.57, 2.57, 2.57, 2.72, 2.76]}, "guest's distance from the site, Å": 0.12, "largest move of a host atom, Å": 0.19, "strain energy of the fixed cell, eV": 0.04, "atoms around the guest (x y z from it, Å)": "Si -0.65 1.87 1.62; Si -0.65 -1.87 1.62; Ti 0.90 0.00 -2.47; Ti -1.54 1.92 -1.06; Ti -1.54 -1.92 -1.06; Ti 1.86 1.92 0.21; Ti 1.86 -1.92 0.21; Ti 0.80 0.00 2.74; Ti -2.48 0.00 1.49; Si 3.20 0.00 -0.94; Si -3.29 0.00 -0.94"}}, "added, as an interstitial": {"solution energy, eV": {"r²SCAN": 5.8, "PBEsol": 5.53, "RPBE": 5.5, "optB86b-vdW": 5.57}, "agreement": "r²SCAN, PBEsol, RPBE and optB86b-vdW put it from 5.50 to 5.80 eV, a spread of 5% of r²SCAN's value.", "in r²SCAN": {"form": "The guest is on a site of Si, 0.11 Å from its centre. An atom of Si (3.2 Å from the guest) lies off the sites, 2.31 Å from an atom of Ti.", "guest's nearest atoms' distances, Å": {"Si": [2.55, 2.55, 3.23], "Ti": [2.64, 2.67, 2.67, 2.69, 2.69, 2.94, 3.04]}, "guest's Bader charge, e": -0.9, "guest's Bader volume, Å³": 22.3, "guest's moment, μB": 0.0, "relaxation volume, Å³": 28.3, "atoms around the guest (x y z from it, Å)": "Si -0.65 1.88 -1.59; Si -0.65 -1.88 -1.59; Ti 0.92 0.00 2.47; Ti -1.56 1.90 1.05; Ti -1.56 -1.90 1.05; Ti 1.88 -1.91 -0.23; Ti 1.88 1.91 -0.23; Ti 1.12 0.00 -2.72; Ti -2.75 0.00 -1.31; Si -1.18 0.00 -3.01; Si 3.22 0.00 0.95", "strain energy of the fixed cell, eV": 0.27}}}, "compared": {"Ti-rich": {"lowest of these sites": {"r²SCAN": "Si site", "PBEsol": "Si site", "RPBE": "Si site", "optB86b-vdW": "Si site"}, "each route's highest saddle over the guest on its lowest site, eV": {"as an interstitial": {"r²SCAN": 7.83, "PBEsol": 7.48, "RPBE": 7.2, "optB86b-vdW": 7.36}, "by Si vacancies": {"r²SCAN": 4.25, "PBEsol": 4.22, "RPBE": 3.83, "optB86b-vdW": 4.08}}, "lowest of these routes": {"r²SCAN": "by Si vacancies", "PBEsol": "by Si vacancies", "RPBE": "by Si vacancies", "optB86b-vdW": "by Si vacancies"}}, "Si-rich": {"lowest of these sites": {"r²SCAN": "Si site", "PBEsol": "Si site", "RPBE": "Si site", "optB86b-vdW": "Si site"}, "each route's highest saddle over the guest on its lowest site, eV": {"as an interstitial": {"r²SCAN": 6.22, "PBEsol": 5.77, "RPBE": 5.73, "optB86b-vdW": 5.82}, "by Si vacancies": {"r²SCAN": 5.86, "PBEsol": 5.93, "RPBE": 5.31, "optB86b-vdW": 5.62}}, "lowest of these routes": {"r²SCAN": "by Si vacancies", "PBEsol": "as an interstitial", "RPBE": "by Si vacancies", "optB86b-vdW": "by Si vacancies"}}}, "run_times": ["r²SCAN relaxation of the perfect supercell, in our DFT code (96 atoms): 67 s on 16 vCPUs (AMD EPYC).", "r²SCAN single points at the full cutoff, on the fine mesh with a search for lower electronic states, and on the coarse mesh, in our DFT code, 10 runs (96 to 97 atoms): 22 to 28 s each on one H100.", "single points in PBEsol, RPBE, optB86b-vdW, in our DFT code, 4 runs (96 to 97 atoms): 10 to 30 s each on one H100.", "relaxations of a reference crystal or molecule in each functional, in our DFT code, 8 runs (2 to 8 atoms): 5 to 53 s each on 8 vCPUs (AMD EPYC).", "a search for single sites' forms with the learned potential PET-MAD-S 1.6, which only proposes structures, 2 runs (96 atoms): 45 to 47 s each on 4 vCPUs (Intel Xeon).", "r²SCAN relaxations of one site, in our DFT code, 2 runs (96 atoms): 43 to 44 s each on 8 vCPUs (AMD EPYC).", "a search for forms and paths with the learned potential PET-MAD-S 1.6, which only proposes structures (97 atoms): 1,433 s on 8 vCPUs (AMD EPYC).", "a stretch of the search for the lowest path, which is many r²SCAN relaxations and elastic bands, in our DFT code (97 atoms): 411 s on one H100."]}